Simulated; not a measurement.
{"formula": "NaPb2OsO6", "space_group": "P2_1/c", "property": "plasma frequency and Fermi velocity", "method": {"name": "r²SCAN", "program": "The DFT code and BoltzTraP2 26.3.1", "known_error": "In our tests on 28 metals, its plasma frequencies missed the measured ones by 13% in the median and were mostly too high, most of all in the magnets Fe and FeSn, at 1.7 and 2.6 times the measured."}, "notes": ["BoltzTraP2 interpolated the bands from 1548 irreducible k-points. The sums over the Fermi surface are at 300 K, without spin–orbit coupling. The plasma frequency is Drude's, unscreened. All electrons are taken to have one mean free path λ, which isn't calculated. Correlations that make electrons heavier are left out.", "These are the figures of the magnetic order that is given, and can change much with that order.", "The remaining notes are on the crystal's structure and ground state.", "Without a U, r²SCAN can turn an insulating oxide or halide with moments into a metal.", "The magnetic orders were compared without spin–orbit coupling, which is strong on Os, and can change which is lowest.", "r²SCAN can give a metal moments that are too large, or that the real one lacks, and can choose the wrong order."], "values": {"plasma_frequency_eV": 1.54, "rms_fermi_velocity_1e5_m_per_s": 2.06, "resistivity_times_mean_free_path_1e-16_ohm_m2": 46.4, "lowest_plasma_frequency_eV": 1.4, "highest_plasma_frequency_eV": 1.67, "resistivity_times_mean_free_path_along_best_axis_1e-16_ohm_m2": 39.7, "resistivity_times_mean_free_path_along_worst_axis_1e-16_ohm_m2": 57.5, "spin_polarisation_of_current_percent": 99}, "structure": {"cell": {"a": 5.629, "b": 5.953, "c": 9.807, "beta": 123.88}, "sites": [["Na", "2a", 0, 0, 0], ["Pb", "4e", 0.2325, 0.0503, 0.7391], ["Os", "2d", 0.5, 0, 0.5], ["O", "4e", 0.184, 0.1696, 0.4657], ["O", "4e", 0.2767, 0.7392, 0.4425], ["O", "4e", 0.3706, 0.0463, 0.2765]], "relaxed_in": "r²SCAN", "starting_structure": "a calculated one from the Alexandria database"}, "ground_state": {"method": "r²SCAN", "program": "dft", "energy_above_hull_meV_per_atom": 0, "magnetic_order": "ferromagnetic"}, "notes_on_the_results": {"notes": ["The plasma frequency is 1.67 eV at 8° from a, 1.53 along b and 1.40 at 8° from the normal to the ab plane, with a root mean square of 1.54.", "The resistivity times λ is 39.7 × 10⁻¹⁶ Ω m² at 5° from a, 45.4 along b and 57.5 at 5° from the normal to the ab plane, with a harmonic mean of 46.4.", "The mean plasma frequency is 1.53 eV for the majority spin and 0.11 eV for the minority spin, which add in squares. In these sums the two spins have 0.29 and 0.00 states per eV and atom. With one relaxation time, the current's spin polarisation is 99%, in favour of the majority spin."]}, "run_times": {"this_property": ["r²SCAN single point with band energies, 9 runs (20 atoms, 400 k-points, spin-polarised): from 39 s (bands at 220 k-points) to 2.4 min (bands at 586 k-points) on 16 vCPUs, summing to 12 min.", "BoltzTraP2, band interpolation and Boltzmann transport, 4 runs (20 atoms, 9 bands): from 4 s (84 irreducible k-points) to 14 s (1,548 irreducible k-points) on 4 vCPUs (AMD EPYC), summing to 27 s.", "Together these used 3.2 vCPU-hours."]}}